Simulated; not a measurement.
{"formula": "K2NaSmCl6", "space_group": "P2_1/c", "property": "band gap", "method": {"name": "HSE06, without phonons or spin–orbit coupling", "program": "our DFT code"}, "notes": ["Real 4f levels can lie within the gap, and absorb light below it.", "Coordinates of k are in the reciprocal axes of the conventional cell.", "The remaining notes are on the crystal's structure and ground state.", "Sm is calculated as trivalent, with its 4f electrons held in the core, so their moment and levels are left out. Its PAW file is pslibrary's, regenerated with an added f projector that was set by agreement with VASP.", "Sm's empty 4f level may really lie below the conduction band, and narrow the gap."], "structure": {"cell": {"a": 7.13, "b": 7.614, "c": 12.443, "beta": 123.88}, "sites": [["K", "4e", 0.2195, 0.0791, 0.7478], ["Na", "2a", 0, 0, 0], ["Sm", "2d", 0.5, 0, 0.5], ["Cl", "4e", 0.1391, 0.1908, 0.4465], ["Cl", "4e", 0.2592, 0.7013, 0.4441], ["Cl", "4e", 0.3613, 0.0319, 0.2511]], "relaxed_in": "r²SCAN+rVV10", "starting_structure": "a calculated one from the Alexandria database"}, "values": {"band_gap_eV": 6.68, "gap_type": "indirect", "valence_top_at": "Γ", "conduction_bottom_at": "zone-boundary point k = (0.5, 0, 0)", "least_direct_gap_eV": 6.72, "least_direct_gap_at": "Γ"}, "ground_state": {"method": "r²SCAN+rVV10", "program": "our DFT code", "energy_above_hull_meV_per_atom": 33, "band_gap_eV": 5.78, "magnetic_order_without_4f_moments": "none"}, "notes_on_the_results": {"on_the_method": {"known_error": "In our tests on 19 halides to which it gave over 6 eV, HSE06 was 2 eV narrower than the measured gap on average."}}, "run_times": {"this_property": ["Our DFT code, HSE06 single point with band energies (20 atoms, 12 k-points, bands at 7 k-points): 7.0 min on 16 vCPUs (Intel Xeon)."]}}